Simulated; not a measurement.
{"formula": "Li3NbO4", "space_group": "I-43m", "property": "point defect", "of": {"defect": "interstitial Nb"}, "method": {"name": "HSE06 supercell at one k-point, with the atoms relaxed from where r²SCAN left them after a search in PBEsol, and corrected for its size, with r²SCAN's changes of energy in a larger supercell of 256 atoms", "program": "VASP 6.6.1, with our DFT code for the band gap and the permittivities, and pydefect 0.10.1 for the correction", "known_error": "This sort of defect wasn't checked systematically, but donors' levels deeper than 0.1 eV were 0.3 eV from measured ones on average, and anion vacancies' 0.5 eV; those tests had no larger supercell and no relaxation in the hybrid."}, "notes": ["In such a compound of Nb, HSE06's gap may be too wide as well as too narrow, and the levels' depths err with it.", "The remaining notes are on the crystal's structure and ground state.", "In a wide-gap oxide of Ti, V, Nb, Ta, Mo or W, the gap in r²SCAN is typically 0 to 15% below the measured edge of absorption, by our tests."], "caution": "Some of these results are doubtful; see the notes after them.", "structure": {"cell": {"a": 8.397}, "sites": [["Li", "24g", 0.1211, 0.1211, 0.3937], ["Nb", "8c", 0.3594, 0.3594, 0.3594], ["O", "8c", 0.1134, 0.1134, 0.1134], ["O", "24g", 0.123, 0.123, 0.6372]], "relaxed_in": "r²SCAN", "starting_structure": "a measured one from the Crystallography Open Database"}, "values": {"host_band_gap_eV": 5.64, "stable_charges": [5, 4, 3, 2, 0, -1], "transition_levels": [{"charges": "+5/+4", "above_valence_band_eV": 2.86, "below_conduction_band_eV": 2.78}, {"charges": "+4/+3", "above_valence_band_eV": 3.38, "below_conduction_band_eV": 2.26}, {"charges": "+3/+2", "above_valence_band_eV": 3.76, "below_conduction_band_eV": 1.88}, {"charges": "+2/0", "above_valence_band_eV": 4.19, "below_conduction_band_eV": 1.45}, {"charges": "0/-1", "above_valence_band_eV": 4.44, "below_conduction_band_eV": 1.2}], "capture_of_a_carrier": {"charge_before": 4, "captures": "hole", "zero_phonon_line_eV": 2.86, "relaxation_energy_eV": 1.32, "mean_phonon_energy_meV": 71, "huang_rhys_factor": 18.8, "classical_barrier_to_nonradiative_capture_eV": 0.44, "emission_peak_if_radiative_eV": 1.53, "emission_width_at_300_K_eV": 0.77}}, "ground_state": {"method": "r²SCAN", "program": "our DFT code", "energy_above_hull_meV_per_atom": 0, "magnetic_order": "none"}, "notes_on_the_results": {"notes": ["Charges from +5 to −1 were calculated, in a supercell of 128 atoms whose images lie 11.9 Å apart. There, at one mean-value k-point, away from Γ, VASP relaxed 47 defect structures with PBEsol, and then, with r²SCAN, the best at each charge that the defect held. A relaxation stops, often at its first step in the second functional, once it is predicted to gain under 4 meV more in the first or 8 meV in the second, and that gain is counted. One that runs out of steps may have up to 50 meV left. The size correction (after Kumagai and Oba) uses a static permittivity of 17.3.", "VASP then relaxed the perfect cell and seven of the defect's structures in HSE06, on the same lattice. The perfect cell's atoms moved by up to 0.02 Å, which gained 0.21 eV, and the defect's structures were given the same moves beforehand. The valence-band top is the perfect cell's highest level, moved by r²SCAN's step from its k-point to the true top. The gap of 5.64 eV is HSE06's by our DFT code on r²SCAN's structure, plus the 0.13 eV by which relaxing widened it at the cell's k-point.", "With r²SCAN, VASP also relaxed the states that are stable or nearly so in a larger supercell, of 256 atoms whose images lie 14.5 Å apart, and corrected them likewise. That changed their energies by +0.11 eV at +5, +0.12 eV at +4, +0.04 eV at +3, +0.05 eV at +2, −0.03 eV at +1, −0.05 eV at 0 and −0.08 eV at −1. HSE06 wasn't run in that cell, and its energies at those charges are given the same changes.", "As the Fermi level rises through the gap, the defect's charge goes from +5 to +4, then +3, then +2, then 0, then −1. (+5/+4) lies 2.86 eV above the valence-band top and 2.78 eV below the conduction-band bottom. (+4/+3) lies 3.38 eV above the valence-band top and 2.26 eV below the conduction-band bottom. (+3/+2) lies 3.76 eV above the valence-band top and 1.88 eV below the conduction-band bottom. (+2/0) lies 4.19 eV above the valence-band top and 1.45 eV below the conduction-band bottom. It takes more than one electron at once (negative U), and there the charge +1 lies 0.28 eV higher. (0/−1) lies 4.44 eV above the valence-band top and 1.20 eV below the conduction-band bottom.", "Counting from the valence-band top, the study from r²SCAN's energies, in HSE06's gap of 5.51 eV on r²SCAN's structure, has (+5/+4) at 2.86 eV; (+4/+3) at 3.52 eV; (+3/+2) at 3.69 eV; (+2/0) at 4.19 eV; (0/−1) at 4.38 eV.", "At a charge of +3, it has 6 O at 1.99 to 2.19 Å, and one Li atom has moved 2.7 Å away from it. At a charge of +2, with one unpaired electron and 61% of the atoms' spin on one Nb, it has 6 O at 2.02 to 2.22 Å, and one Li atom has moved 2.7 Å away from it. At a charge of +4, with one unpaired electron and 84% of the atoms' spin on two Nb, it has 6 O at 1.95 to 2.11 Å, and one Li atom has moved 3.3 Å away from it. At a charge of +5, it has 6 O at 1.91 to 2.18 Å, and one Li atom has moved 3.3 Å away from it. At a charge of 0, with one unpaired electron and 59% of the atoms' spin on one Nb, it has 6 O at 2.06 to 2.31 Å and 1 Li at 2.36 Å, and one Li atom has moved 2.1 Å away from it.", "The defect's own relaxation in HSE06 gained 0.07 eV at +5, 0.05 eV at +4, 0.04 eV at +3, 0.03 eV at +2, 0.03 eV at +1, 0.05 eV at 0 and 0.04 eV at −1.", "At a charge of +4 the defect can capture a hole from the valence-band top, which frees 2.86 eV. The atoms then move, by 2.1 amu^½ Å in mass-weighted distance, and give 1.32 eV to phonons, so the emission peaks at 1.53 eV. Of that relaxation, 0.38 eV is the correction for the cell's size, mostly for the ions' polarisation beyond it. The motion and its forces are only those within the cell. By the forces that set off that motion, the phonons' mean energy is 71 meV, and so the Huang–Rhys factor is 19. That makes the band 0.72 eV wide at half its height in the cold, and 0.77 eV at 300 K. The two states' parabolas cross 0.44 eV up, which is the classical barrier to capture without light. Any error in HSE06's gap passes into these energies. Stiff modes rule the phonons' mean energy, so the Huang–Rhys factor is a lower bound. This isn't the light of a transition within Nb's own d or f shells, which wasn't calculated. In our one test, HSE06 put the emission of C in GaN 0.6 eV too low.", "Where Nb has a partly filled d or f shell, its levels are less sure, since its starting structures and spins come from semilocal functionals, and a hybrid too can misplace such a shell. At a charge of +5 the correction for the cell's size is 3.1 eV. It takes the charge as a point, and hasn't been tested here at so high a charge, so what rests on that state is less sure than usual.", "Each charge's spin was chosen at a k-point that splits degenerate levels, and in PBEsol unless another came close there, so a higher one may be the true one. Only its likeliest places were calculated, so a lower one may have been missed. At a charge of +3, +2, +4, +5 and 0 it has pushed one Li so far that it may have taken that atom's site, and left that atom as the interstitial. The two may then cost less apart. Only the nearest neighbours are listed, so longer bonds may be left out."]}, "run_times": {"this_property": ["Our DFT code, r²SCAN single point (32 atoms, 32 k-points): 11 s on 4 vCPUs (AMD EPYC).", "Our DFT code, HSE06 single point with band energies (32 atoms, 3×3×3 k-mesh, bands at 3 k-points): 59 s on 16 vCPUs (AMD EPYC).", "Our DFT code, r²SCAN single point with band energies (32 atoms, 4×4×4 k-mesh, bands at 4 k-points): 7 s on 4 vCPUs (AMD EPYC).", "Our DFT code, r²SCAN DFPT Γ-point phonons, permittivity and Born charges with their ground state (32 atoms, 32 k-points, further k-points of its own for the field's response): 29 s on 16 vCPUs (AMD EPYC).", "pydefect, finite-size charge corrections, 73 runs: 2 to 3 s each on 4 vCPUs (AMD EPYC), summing to 2.9 min.", "Its runs, timed or not, include those on the perfect crystal, and the semilocal search for the defect's structures."]}}